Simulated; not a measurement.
{"formula": "CaPdBN", "space_group": "P4/nmm", "property": "vacancy", "of": {"defect": "Ca vacancy", "charge": 0}, "method": {"name": "r²SCAN supercell, relaxed in a fixed cell", "program": "dft", "known_error": "In 25 pure metals the vacancy's energy was 0.3 eV from the measured one on average and up to 1.1 eV off; no alloy or metallic compound was checked, and of magnetic compounds only two oxides, whose O vacancies were 0.3 and 0.9 eV too high."}, "notes": ["It is in a supercell of 64 atoms that repeats every 10.6 Å.", "In the compound the chemical potential of Ca is at most its element's, and wherever it is lower, the vacancy costs less by as much."], "caution": "Some of these results are doubtful; see the notes after them.", "structure": {"origin_choice": 2, "cell": {"a": 3.76, "c": 7.617}, "sites": [["Ca", "2c", 0.25, 0.25, 0.3414], ["Pd", "2a", 0.75, 0.25, 0], ["B", "2c", 0.25, 0.25, 0.8323], ["N", "2c", 0.25, 0.25, 0.6538]], "relaxed_in": "r²SCAN", "starting_structure": "a calculated one from the Materials Cloud three-dimensional crystals database, as copied in the data set Massive Atomic Diversity"}, "values": {"formation_energy_with_its_atom_put_in_its_element_eV": 3.75, "the_same_with_no_atom_moved_eV": 4.56, "element_as": "fcc Ca (space group Fm-3m)", "change_of_net_moment_muB": 0.0}, "ground_state": {"method": "r²SCAN", "program": "dft", "energy_above_hull_meV_per_atom": 11, "magnetic_order": "none"}, "notes_on_the_results": {"notes": ["Relaxing moves the nearest atoms: 5 N by 0.18 Å outwards on average.", "The defect shifts the Fermi level of so small a cell, so the energy can lie 0.5 eV above a lone defect's.", "A learned potential (PET-OMat) gave DFT its first guess, and found no other low minimum by pushing the atoms around this vacancy.", "The remaining notes are on the crystal's structure and ground state.", "The ground state's bands, in r²SCAN, touch or overlap only slightly, and that functional can close a real gap."]}, "run_times": {"this_property": ["The learned potential PET-OMat, relaxations of a supercell with a vacancy (63 atoms, 1 defect position): 51 s on 16 vCPUs (AMD EPYC).", "r²SCAN relaxation in a fixed cell, 2 runs (16 k-points): 19 s (63 atoms, 4 steps) and 23 s (64 atoms, 6 steps) on 16 vCPUs (AMD EPYC).", "r²SCAN single point, 3 runs (63 atoms): from 26 s (16 k-points, spin-polarised) to 85 s (200 k-points) on 16 vCPUs (AMD EPYC), summing to 2.3 min.", "r²SCAN single point, 3 runs: from 6 s (8 atoms, 128 k-points) to 28 s (63 atoms, 16 k-points) on 4 vCPUs (AMD EPYC), summing to 49 s.", "Together these used 65 vCPU-minutes.", "Its runs, timed or not, include those on the perfect crystal, but not any shared ones behind its element's energy."]}}